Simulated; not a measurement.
{"material": "HfO2 with Y on 3.12% of the cation sites and Ta on 3.12% of the cation sites, stress-free", "wanted": "its permittivity, stiffness and piezoelectric constants", "series": ["Fluorite oxides with 1 Y on cation sites and 1 Ta on cation sites, in a cell of 32 formula units, stress-free: the host changes", "HfO2 with 1 X on cation sites and 1 Ta on cation sites, in a cell of 32 formula units, stress-free: the element X changes", "HfO2 with 1 Y on cation sites and 1 X on cation sites, in a cell of 32 formula units, stress-free: the element X changes", "HfO2 with n Y on cation sites and n Ta on cation sites, in a cell of 32 formula units, stress-free: the number n changes"], "method": "Plane-wave PAW DFT in our DFT code, at 0 K, in a neutral periodic cell of 32 formula units, Hf30YTaO64, with a smooth cutoff centred at 570 eV (510 in HSE06). Structures were searched with the learned potential PET-MAD, and relaxed on the forces of r²SCAN+rVV10. The cations are in one fixed quasi-random arrangement. The search for the tetragonal phase leans against forms in which Hf and Zr lose their eighth bond, so such a form can lie lower. The cell's edges are relaxed and its angles held, but for the monoclinic one. Values in r²SCAN, PBEsol, LDA and HSE06 are each relaxed again in that functional, on its own lattice. Gaps are between the last filled and the first empty level on four k-points that include Γ, after a search for lower electronic states. Optical permittivities and Born charges are by perturbation theory, on k-points that our DFT code refines. The ions' harmonic response, the stiffness and the Berry phases are by finite differences on the k-point (¼, ¼, ¼), and in HSE06 on those four points.", "definitions": "Permittivities are relative and at fixed strain, stiffnesses are at fixed field, and piezoelectric constants are the proper ones. All are those of one domain, with no part from moving walls, hopping defects or a change of phase. Axes 1, 2 and 3 are x, y and z, which lie along or near each cell's a, b and c. In the polar phase a is the long axis, and c points along the polarisation as counted from the fluorite structure. The tetragonal phase has a cell like the fluorite's, and its fourfold axis is that of its largest shift, which is usually a. d33f is along c, with the plane across it clamped. A mean is a third of the trace. The effective polar frequency is that at which one vibration with all the Born charges' strength would give the ions' part of the permittivity. The shifts are means along axis 3, for a field or a strain along it, and linearity is tested only there. Coordinations are Hoppe's effective ones.", "known_errors": ["Mean errors of r²SCAN+rVV10 against measurements at room temperature, with marks that were set beforehand: monoclinic and polar fluorites' static permittivity, 17% on 4 values (mark 25%); bulk yttria-stabilised zirconia's static permittivity, 21% on 4 values (mark 20%) and 44% on 1 change with doping, which misses; doped tetragonal and cubic films' static permittivity, 41% on 6 values (mark 25%), which misses; yttria-stabilised zirconia's optical permittivity, 9% on 1 value (mark 10%).", "For HfO2 and its alloys alone, the sizes were off by these amounts: static permittivity −31 to +145% (8 values).", "For ZrO2 and its alloys alone, the sizes were off by these amounts: static permittivity −11 to +27% (6 values); optical permittivity +9% (1 value).", "Laboratories differ by up to about half on these permittivities. Stiffnesses, piezoelectric constants, strained films and uncompensated vacancies weren't checked against measurements.", "Against denser k-meshes, in one or two doped cells, the semilocal permittivities, stiffnesses and e33 moved by 0.2% at most, and the shears' e by under 2%, but the one k-point splits tetragonal HfO2's two equal principal values by up to 6%.", "In 16 polar cells VASP, along our DFT code's patterns of shifts, differed on average by 2.9% in the ions' part of ε33, 3.7% in e33 and 0.6% in C33.", "In 3 doped hafnias, the standard deviation between two or three quasi-random arrangements was 0 to 2% in the monoclinic phase's mean static permittivity, 1 to 5% in the polar one's, 18 to 39% in the tetragonal one's and 7 to 43% in e33.", "In 5 doped zirconias, the standard deviation between two or three quasi-random arrangements was 0 to 1% in the monoclinic phase's mean static permittivity, 1 to 10% in the polar one's, 2 to 7% in the tetragonal one's and 3 to 32% in e33."], "doubts": ["Some of these results are doubtful; see the notes after them."], "phases": {"polar orthorhombic (Pca2₁)": {"mean_static_permittivity": {"r²SCAN+rVV10": 21.3, "r²SCAN": 22.0, "PBEsol": 22.6, "LDA": 21.4, "HSE06": 21.2}, "static_permittivity_11_22_33": {"r²SCAN+rVV10": [19.0, 23.2, 21.7], "r²SCAN": [19.5, 24.1, 22.4], "PBEsol": [20.2, 25.1, 22.6], "LDA": [19.3, 23.7, 21.2], "HSE06": [18.7, 23.0, 21.8]}, "mean_optical_permittivity": {"r²SCAN+rVV10": 4.75, "r²SCAN": 4.72, "PBEsol": 5.15, "LDA": 5.17, "HSE06": 4.43}, "e33_C_per_m2": {"r²SCAN+rVV10": -1.42, "r²SCAN": -1.31, "PBEsol": -1.35, "LDA": -1.49, "HSE06": -1.32}, "e31_C_per_m2": {"r²SCAN+rVV10": -1.64, "r²SCAN": -1.94, "PBEsol": -1.61, "LDA": -1.32, "HSE06": -1.97}, "e32_C_per_m2": {"r²SCAN+rVV10": -1.46, "r²SCAN": -1.48, "PBEsol": -1.41, "LDA": -1.36, "HSE06": -1.43}, "e15_C_per_m2": {"r²SCAN+rVV10": -0.24, "r²SCAN": -0.3, "PBEsol": -0.23, "LDA": -0.16, "HSE06": -0.32}, "e24_C_per_m2": {"r²SCAN+rVV10": 0.65, "r²SCAN": 0.64, "PBEsol": 0.7, "LDA": 0.72, "HSE06": 0.55}, "d33_pm_per_V": {"r²SCAN+rVV10": -2.1, "r²SCAN": -1.6, "PBEsol": -2.0, "LDA": -2.6, "HSE06": -1.7}, "d31_pm_per_V": {"r²SCAN+rVV10": -2.8, "r²SCAN": -4.1, "PBEsol": -2.9, "LDA": -1.6, "HSE06": -4.3}, "d32_pm_per_V": {"r²SCAN+rVV10": -1.8, "r²SCAN": -1.7, "PBEsol": -1.8, "LDA": -1.8, "HSE06": -1.4}, "d15_pm_per_V": {"r²SCAN+rVV10": -2.4, "r²SCAN": -3.3, "PBEsol": -2.6, "LDA": -1.6, "HSE06": -3.5}, "d24_pm_per_V": {"r²SCAN+rVV10": 6.7, "r²SCAN": 6.8, "PBEsol": 7.7, "LDA": 7.6, "HSE06": 5.6}, "d33f_pm_per_V": {"r²SCAN+rVV10": -3.56, "r²SCAN": -3.24, "PBEsol": -3.53, "LDA": -3.75, "HSE06": -3.24}, "C11_C22_C33_GPa": {"r²SCAN+rVV10": [402, 414, 400], "r²SCAN": [376, 412, 403], "PBEsol": [384, 395, 383], "LDA": [424, 415, 397], "HSE06": [369, 418, 409]}, "C23_C13_C12_GPa": {"r²SCAN+rVV10": [134, 118, 156], "r²SCAN": [132, 108, 144], "PBEsol": [130, 117, 151], "LDA": [140, 134, 171], "HSE06": [132, 104, 141]}, "C44_C55_C66_GPa": {"r²SCAN+rVV10": [98, 98, 140], "r²SCAN": [96, 91, 134], "PBEsol": [90, 91, 132], "LDA": [95, 100, 142], "HSE06": [98, 90, 134]}, "Hill_bulk_and_shear_moduli_GPa": {"r²SCAN+rVV10": [225, 119], "r²SCAN": [217, 116], "PBEsol": [217, 112], "LDA": [236, 119], "HSE06": [216, 117]}, "gap_eV": {"r²SCAN+rVV10": 4.22, "r²SCAN": 4.23, "PBEsol": 3.72, "LDA": 3.71, "HSE06": 5.42}, "lattice_constants_A": {"r²SCAN+rVV10": [5.236, 5.024, 5.05], "r²SCAN": [5.253, 5.036, 5.066], "PBEsol": [5.233, 5.023, 5.048], "LDA": [5.186, 4.983, 5.003], "HSE06": [5.25, 5.039, 5.067]}, "what_explains_them_in_r²SCAN+rVV10": {"volume_per_cation_site_A3": 33.21, "density_g_per_cm3": 10.39, "by_element": {"Y": {"coordination": 6.8, "bond_A": 2.255, "bader_charge_e": 2.25, "mean_born_charge_e": 4.01, "shift_against_O_pm_per_MV_per_cm": 0.77, "shift_against_O_pm_per_percent_of_strain": -1.59}, "Hf": {"coordination": 6.8, "bond_A": 2.131, "bader_charge_e": 2.73, "mean_born_charge_e": 5.21, "shift_against_O_pm_per_MV_per_cm": 0.68, "shift_against_O_pm_per_percent_of_strain": -1.03}, "Ta": {"coordination": 6.6, "bond_A": 2.046, "bader_charge_e": 3.04, "mean_born_charge_e": 6.19, "shift_against_O_pm_per_MV_per_cm": 0.61, "shift_against_O_pm_per_percent_of_strain": -0.92}, "O": {"coordination": 3.4, "bond_A": 2.129, "bader_charge_e": -1.36, "mean_born_charge_e": -2.6}}, "largest_shear_stress_that_the_held_shape_leaves_GPa": 0.2, "anions'_mean_polar_shift_A": 0.286, "effective_polar_frequency_per_cm": 309, "ions'_part_of_the_permittivity_33": {"linear": 17.0, "between fields of ±1 MV/cm": 17.0}, "with_the_ions_clamped": {"e33_C_per_m2": 0.62, "C33_GPa": 453}, "ions'_part_of_e33_C_per_m2": {"linear": -2.05, "between strains of ±0.5%": -2.05}}}, "tetragonal (P4₂/nmc)": {"mean_static_permittivity": {"r²SCAN+rVV10": 78.4, "r²SCAN": 59.2, "PBEsol": 88.6, "LDA": 61.0, "HSE06": 58.5}, "static_permittivity's_principal_values": {"r²SCAN+rVV10": [17.9, 97.6, 119.6], "r²SCAN": [18.5, 62.5, 96.7], "PBEsol": [19.2, 108.4, 138.2], "LDA": [19.1, 77.5, 86.5], "HSE06": [18.7, 75.5, 81.3]}, "mean_optical_permittivity": {"r²SCAN+rVV10": 4.76, "r²SCAN": 4.72, "PBEsol": 5.18, "LDA": 5.23, "HSE06": 4.44}, "gap_eV": {"r²SCAN+rVV10": 4.5, "r²SCAN": 4.52, "PBEsol": 4.0, "LDA": 3.89, "HSE06": 5.71}, "lattice_constants_A": {"r²SCAN+rVV10": [5.184, 5.058, 5.053], "r²SCAN": [5.212, 5.071, 5.078], "PBEsol": [5.175, 5.056, 5.051], "LDA": [5.106, 5.013, 5.007], "HSE06": [5.2, 5.072, 5.077]}, "share_of_Hf_and_Zr_with_eight_bonds_of_those_that_vacancies_allow": {"r²SCAN+rVV10": 1.0, "r²SCAN": 0.63, "PBEsol": 1.0, "LDA": 1.0, "HSE06": 0.7}, "no_value": {"r²SCAN+rVV10": "It's unstable against some strain, so nothing that rests on its stiffness is given."}, "what_explains_them_in_r²SCAN+rVV10": {"volume_per_cation_site_A3": 33.12, "density_g_per_cm3": 10.416, "by_element": {"Y": {"coordination": 7.6, "bond_A": 2.295, "bader_charge_e": 2.26, "mean_born_charge_e": 3.98, "shift_against_O_pm_per_MV_per_cm": 6.35}, "Hf": {"coordination": 6.6, "bond_A": 2.136, "bader_charge_e": 2.74, "mean_born_charge_e": 5.27, "shift_against_O_pm_per_MV_per_cm": 5.38}, "Ta": {"coordination": 4.9, "bond_A": 1.961, "bader_charge_e": 3.01, "mean_born_charge_e": 6.07, "shift_against_O_pm_per_MV_per_cm": 7.73}, "O": {"coordination": 3.3, "bond_A": 2.133, "bader_charge_e": -1.37, "mean_born_charge_e": -2.63}}, "largest_shear_stress_that_the_held_shape_leaves_GPa": 0.4, "anions'_mean_tetragonal_shift_along_a_b_c_A": [0.27, 0.04, 0.0], "effective_polar_frequency_per_cm": 147, "ions'_part_of_the_permittivity_33": {"linear": 112.2, "between fields of ±1 MV/cm": 131.4}}}, "monoclinic (P2₁/c)": {"mean_static_permittivity": {"r²SCAN+rVV10": 17.6, "r²SCAN": 17.9, "PBEsol": 18.5, "LDA": 17.7, "HSE06": 17.2}, "static_permittivity's_principal_values": {"r²SCAN+rVV10": [14.3, 18.3, 20.0], "r²SCAN": [14.7, 18.6, 20.5], "PBEsol": [15.1, 19.1, 21.3], "LDA": [14.4, 18.4, 20.4], "HSE06": [14.4, 17.7, 19.5]}, "mean_optical_permittivity": {"r²SCAN+rVV10": 4.6, "r²SCAN": 4.56, "PBEsol": 4.97, "LDA": 5.0, "HSE06": 4.28}, "Hill_bulk_and_shear_moduli_GPa": {"r²SCAN+rVV10": [186, 103]}, "gap_eV": {"r²SCAN+rVV10": 4.14, "r²SCAN": 4.1, "PBEsol": 3.61, "LDA": 3.63, "HSE06": 5.25}, "lattice_constants_A": {"r²SCAN+rVV10": [5.261, 5.095, 5.189], "r²SCAN": [5.298, 5.119, 5.186], "PBEsol": [5.275, 5.104, 5.179], "LDA": [5.216, 5.054, 5.147], "HSE06": [5.307, 5.133, 5.177]}, "what_explains_them_in_r²SCAN+rVV10": {"angles_deg": [90.0, 90.0, 99.2], "volume_per_cation_site_A3": 34.33, "density_g_per_cm3": 10.05, "by_element": {"Y": {"coordination": 6.8, "bond_A": 2.246, "bader_charge_e": 2.24, "mean_born_charge_e": 3.94, "shift_against_O_pm_per_MV_per_cm": 0.45}, "Hf": {"coordination": 6.7, "bond_A": 2.126, "bader_charge_e": 2.72, "mean_born_charge_e": 5.14, "shift_against_O_pm_per_MV_per_cm": 0.5}, "Ta": {"coordination": 6.6, "bond_A": 2.044, "bader_charge_e": 3.04, "mean_born_charge_e": 6.16, "shift_against_O_pm_per_MV_per_cm": 0.53}, "O": {"coordination": 3.4, "bond_A": 2.126, "bader_charge_e": -1.36, "mean_born_charge_e": -2.57}}, "largest_shear_stress_that_the_held_shape_leaves_GPa": 0.3, "effective_polar_frequency_per_cm": 344, "ions'_part_of_the_permittivity_33": {"linear": 13.6, "between fields of ±1 MV/cm": 13.6}}}}, "changes": {"from": "HfO2, stress-free", "the polar phase's mean static permittivity": {"r²SCAN+rVV10": 0.4, "r²SCAN": 0.4, "PBEsol": 0.3, "LDA": 0.3, "HSE06": 0.4, "methods_agree_on_the_sign": "yes"}, "the polar phase's e33, in C/m²": {"r²SCAN+rVV10": -0.02, "r²SCAN": -0.04, "PBEsol": -0.01, "LDA": -0.02, "HSE06": -0.02, "methods_agree_on_the_sign": "too close to tell"}, "the polar phase's d33 with its plane clamped, in pm/V": {"r²SCAN+rVV10": -0.14, "r²SCAN": -0.14, "PBEsol": -0.11, "LDA": -0.11, "HSE06": -0.13, "methods_agree_on_the_sign": "yes"}, "the tetragonal phase's mean static permittivity": {"r²SCAN+rVV10": -1.2, "r²SCAN": -62.9, "PBEsol": 3.2, "LDA": 4.8, "HSE06": -22.8, "methods_agree_on_the_sign": "no"}, "the monoclinic phase's mean static permittivity": {"r²SCAN+rVV10": 0.3, "r²SCAN": 0.3, "PBEsol": 0.3, "LDA": 0.2, "HSE06": 0.2, "methods_agree_on_the_sign": "too close to tell"}}, "r²SCAN+rVV10_structure_of_the_polar_phase": {"cell_A": [[10.472, 0.0, 0.0], [0.0, 10.047, 0.0], [0.0, 0.0, 10.099]], "fractional_positions": {"Y": "0.9873 0.9932 0.9993", "Hf": "0.9830 0.9914 0.4998; 0.0165 0.7583 0.7490; 0.0150 0.7596 0.2496; 0.9844 0.4911 0.0005; 0.9840 0.4908 0.5000; 0.0178 0.2573 0.7479; 0.0171 0.2596 0.2506; 0.7662 0.9899 0.7490; 0.7659 0.9918 0.2508; 0.7357 0.7606 0.0032; 0.7336 0.7590 0.4996; 0.7660 0.4916 0.2490; 0.7317 0.2575 0.0020; 0.7335 0.2580 0.4988; 0.4839 0.9909 0.9994; 0.4833 0.9923 0.5001; 0.5145 0.7583 0.7483; 0.5162 0.7598 0.2496; 0.4834 0.4920 0.0006; 0.4833 0.4930 0.4992; 0.5164 0.2577 0.7513; 0.5149 0.2592 0.2506; 0.2658 0.9893 0.7507; 0.2662 0.9909 0.2497; 0.2342 0.7578 0.9990; 0.2325 0.7587 0.4987; 0.2669 0.4895 0.7498; 0.2660 0.4924 0.2510; 0.2330 0.2602 0.0025; 0.2347 0.2582 0.4994", "Ta": "0.7672 0.4902 0.7512", "O": "0.8641 0.8473 0.8697; 0.8825 0.8541 0.6235; 0.8671 0.8558 0.3767; 0.8747 0.8475 0.1299; 0.9304 0.5830 0.8116; 0.8124 0.5868 0.5767; 0.9323 0.5902 0.3216; 0.8152 0.5872 0.0663; 0.8609 0.3588 0.8719; 0.8818 0.3570 0.6270; 0.8657 0.3563 0.3758; 0.8830 0.3562 0.1245; 0.9289 0.0919 0.8055; 0.8128 0.0875 0.5641; 0.9343 0.0896 0.3182; 0.8088 0.0934 0.0752; 0.6174 0.8887 0.8744; 0.6322 0.8946 0.6242; 0.6165 0.8945 0.3755; 0.6310 0.8973 0.1249; 0.6864 0.6496 0.8128; 0.5649 0.6618 0.5671; 0.6843 0.6608 0.3189; 0.5675 0.6607 0.0680; 0.6201 0.3994 0.8722; 0.6387 0.3983 0.6289; 0.6162 0.3957 0.3764; 0.6315 0.3952 0.1254; 0.6812 0.1586 0.8214; 0.5649 0.1633 0.5695; 0.6819 0.1617 0.3197; 0.5613 0.1638 0.0672; 0.3688 0.8532 0.8745; 0.3827 0.8544 0.6248; 0.3665 0.8553 0.3750; 0.3851 0.8552 0.1243; 0.4343 0.5896 0.8192; 0.3153 0.5896 0.5690; 0.4341 0.5904 0.3194; 0.3176 0.5898 0.0695; 0.3687 0.3544 0.8748; 0.3858 0.3555 0.6245; 0.3668 0.3559 0.3751; 0.3816 0.3556 0.1256; 0.4339 0.0878 0.8173; 0.3154 0.0888 0.5689; 0.4343 0.0894 0.3195; 0.3152 0.0878 0.0677; 0.1239 0.8877 0.8690; 0.1319 0.8947 0.6232; 0.1159 0.8957 0.3750; 0.1391 0.8871 0.1291; 0.1810 0.6541 0.8192; 0.0642 0.6605 0.5677; 0.1826 0.6602 0.3196; 0.0629 0.6619 0.0657; 0.1159 0.3927 0.8755; 0.1342 0.3947 0.6248; 0.1169 0.3956 0.3762; 0.1327 0.4035 0.1260; 0.1821 0.1576 0.8216; 0.0652 0.1627 0.5669; 0.1853 0.1612 0.3199; 0.0701 0.1731 0.0751"}}, "notes_on_the_results": {"doubts": ["In r²SCAN and HSE06 the tetragonal cell has distorted with the cell's own period, and only 63 to 70% of the Hf and Zr that could have eight bonds keep them. That can halve its permittivity. The other methods are in a less distorted form.", "In r²SCAN+rVV10 the tetragonal cell would deform if it were wholly free, so its permittivity is only that of a held cell. The other methods weren't tested for that."]}, "run_times": ["one phase's search with PET-MAD, and its r²SCAN+rVV10 relaxations in our DFT code, 3 runs (96 atoms): 231 to 759 s each on 4 vCPUs (AMD EPYC).", "one phase's search with PET-MAD, and its r²SCAN+rVV10 relaxations in our DFT code, 3 runs (96 atoms): 162 to 529 s each on 8 vCPUs (AMD EPYC, Intel Xeon).", "r²SCAN+rVV10 relaxations and responses to fields and strains, for 3 phases, in our DFT code (96 atoms): 3,315 s on 16 vCPUs (AMD EPYC).", "the phases relaxed again in r²SCAN, in our DFT code, with steps from PET-MAD (96 atoms): 151 s on 8 vCPUs (AMD EPYC).", "r²SCAN relaxations and responses to fields and strains, for 3 phases, in our DFT code (96 atoms): 1,559 s on 16 vCPUs (AMD EPYC).", "the phases relaxed again in PBEsol, in our DFT code, with steps from PET-MAD (96 atoms): 103 s on 8 vCPUs (AMD EPYC).", "PBEsol relaxations and responses to fields and strains, for 3 phases, in our DFT code (96 atoms): 1,091 s on 16 vCPUs (AMD EPYC).", "the phases relaxed again in LDA, in our DFT code, with steps from PET-MAD (96 atoms): 167 s on 8 vCPUs (AMD EPYC).", "LDA relaxations and responses to fields and strains, for 3 phases, in our DFT code (96 atoms): 1,270 s on 16 vCPUs (AMD EPYC).", "HSE06 relaxations and responses to fields and strains, for 3 phases, in our DFT code (96 atoms): 514 s on one H200."]}